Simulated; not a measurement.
{"formula": "YAgS2", "space_group": "P3m1", "property": "Seebeck coefficient against doping and temperature", "of": {"carriers": "electrons"}, "method": {"name": "Boltzmann equation at a constant relaxation time, on HSE06's bands with spin–orbit coupling, as our own script fitted them to its levels and r²SCAN's", "program": "The DFT code and BoltzTraP2 26.3.1", "known_error": "In our only tests with gaps over 1 eV in r²SCAN, on three oxides and TiCoSb, whose gaps reach 2.2 eV, it fell short of all 14 measured coefficients, typically by a third."}, "notes": ["BoltzTraP2 interpolated the bands from 495 k-points that symmetry leaves distinct, and misses further points near the edges by about 1 meV.", "Each mass is that of one parabolic band with as many electrons and the same conductivity or Seebeck coefficient.", "The values without an axis are for grains of all orientations side by side.", "While one sign of carrier conducts, the coefficient depends on how the relaxation time changes with energy, and not on its length. The second set of values has scattering in proportion to the density of states, which in doped crystals missed measurements by more, nearly always falling short, and sometimes had the wrong sign.", "Doping only moves the Fermi level in the static crystal's bands, which is crude at 10²¹ per cm³. Phonon drag and polarons are left out, and whether the crystal can be so doped or so heated isn't calculated.", "The remaining notes are on the crystal's structure and ground state.", "r²SCAN puts Cu's and Ag's filled d levels too high, so such a compound's gap is typically 0.6 to 1.1 eV too narrow, and can close."], "caution": "Some of these results are doubtful; see the notes after them.", "structure": {"cell": {"a": 4.033, "c": 6.634}, "sites": [["Ag", "1a", 0, 0, 0], ["Y", "1b", "1/3", "2/3", 0.4217], ["S", "1a", 0, 0, 0.6283], ["S", "1c", "2/3", "1/3", 0.1869]], "relaxed_in": "r²SCAN", "starting_structure": "a calculated one from the Open Quantum Materials Database"}, "values": {"net_doping_per_cm3": [1e+18, 1e+19, 1e+20, 1e+21], "seebeck_coefficient_microvolt_per_K": {"300 K": [-624, -427, -235, -87], "600 K": [-722, -524, -328, -151], "900 K": [-776, -577, -380, -192]}, "seebeck_coefficient_with_scattering_by_density_of_states_microvolt_per_K": {"300 K": [-569, -372, -185, -48], "600 K": [-663, -465, -271, -105], "900 K": [-722, -523, -327, -149]}, "seebeck_coefficient_by_axis_microvolt_per_K": {"a": {"300 K": [-627, -429, -238, -90], "600 K": [-727, -529, -333, -155], "900 K": [-780, -582, -385, -195]}, "c": {"300 K": [-610, -412, -220, -63], "600 K": [-690, -492, -295, -114], "900 K": [-737, -538, -341, -153]}}, "conductivity_over_relaxation_time_1e18_per_ohm_m_s": {"300 K": [0.03, 0.3, 3.0, 29], "600 K": [0.029, 0.29, 2.9, 28], "900 K": [0.028, 0.28, 2.8, 27]}, "conductivity_over_relaxation_time_by_axis_1e18_per_ohm_m_s": {"a": {"300 K": [0.039, 0.39, 3.9, 38], "600 K": [0.038, 0.38, 3.8, 38], "900 K": [0.038, 0.38, 3.8, 37]}, "c": {"300 K": [0.014, 0.13, 1.3, 10], "600 K": [0.011, 0.11, 1.1, 8.6], "900 K": [0.0088, 0.088, 0.86, 7.3]}}, "fermi_level_above_the_conduction_band_bottom_eV": {"300 K": [-0.12, -0.06, 0.0, 0.12], "600 K": [-0.3, -0.18, -0.06, 0.1], "900 K": [-0.5, -0.32, -0.14, 0.07]}, "conductivity_mass_in_electron_masses": {"300 K": [0.93, 0.93, 0.93, 0.97], "600 K": [0.97, 0.97, 0.97, 1.0], "900 K": [1.0, 1.0, 1.0, 1.0]}, "seebeck_mass_in_electron_masses": {"300 K": [2.8, 2.8, 2.8, 3.1], "600 K": [2.9, 2.9, 3.0, 3.1], "900 K": [3.0, 3.0, 3.0, 3.0]}, "highest_power_factor_over_relaxation_time_1e10_W_per_m_K2_s": {"300 K": 22, "600 K": 64, "900 K": 100}, "doping_at_that_power_factor_per_cm3": {"300 K": 7e+20, "600 K": 1e+21, "900 K": 1e+21}, "seebeck_coefficient_at_that_power_factor_microvolt_per_K": {"300 K": -105, "600 K": -151, "900 K": -192}, "gap_of_these_bands_eV": 3.13}, "ground_state": {"method": "r²SCAN", "program": "dft", "energy_above_hull_meV_per_atom": 8, "magnetic_order": "none"}, "notes_on_the_results": {"notes": ["The bands are r²SCAN's, corrected by a fit to HSE06's own levels at 60 k-points. Near the edges the fit misses a point that is left out of it by about 5 meV, on average.", "The bands have a gap of 3.13 eV, against a gap of 2.49 eV in r²SCAN with spin–orbit coupling.", "Within 0.3 eV of their bottom, the conduction bands have minima at L (3 valleys) and at Γ (one valley, 0.12 eV higher). Valleys with a barrier of under 15 meV between them count as one.", "The highest power factor is sought among the dopings of 10¹⁷ to 10²¹ per cm³ that give the coefficient the carriers' own sign, and leave the Fermi level within 0.5 eV of the gap. At 600 and 900 K it is still rising at one of those limits.", "The remaining notes are on the crystal's structure and ground state.", "The crystal lies 8 meV per atom above another structure of this formula, one built by analogy with a form of YCuS₂, in space group Pnma."]}, "run_times": {"this_property": ["r²SCAN+SOC single point with band energies, 3 runs (4 atoms, 144 k-points): from 10 s (bands at 12 k-points) to 17 s (bands at 54 k-points) on 4 vCPUs, summing to 42 s.", "r²SCAN+SOC single point with band energies, 2 runs (4 atoms, 144 k-points): 13 s (bands at 263 k-points) and 19 s (bands at 229 k-points) on 16 vCPUs (AMD EPYC).", "Gaussian-process model of a hybrid's correction to the bands, 3 runs: 2 to 3 s each on 4 vCPUs (AMD EPYC), summing to 7 s.", "HSE06+SOC single point with band energies, 2 runs (4 atoms, 75 k-points, light settings): 58 s (bands at 20 k-points) and 80 s (bands at 28 k-points) on 16 vCPUs (AMD EPYC).", "BoltzTraP2, band interpolation and Boltzmann transport (4 atoms, 14 bands, 495 irreducible k-points): 9 s on 4 vCPUs (AMD EPYC).", "BoltzTraP2, band interpolation and search for valleys (4 atoms, 14 bands, 495 irreducible k-points): 4 s on 4 vCPUs (AMD EPYC).", "Together these used 49 vCPU-minutes."]}}